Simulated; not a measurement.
{"formula": "Zr3Fe8Cu", "space_group": "R3m", "property": "Bader charges", "method": {"name": "r²SCAN, with Bader's analysis of the density", "program": "our DFT code", "known_error": "In our tests on over 100 crystals, our DFT code's and VASP's mean charges of an element differed by 0.01 e in the median, and by about 0.3 e at most, in perchlorates, where our DFT code's match a calculation with all the electrons."}, "notes": ["Sites are numbered by element in the order of the structure's list, and are given only where an element's atoms differ by 0.05 e or more.", "A Bader charge is not an oxidation state: in a salt it's usually smaller, and in an alloy it also counts how the atoms share the space.", "Our own script averages the atoms' charges, and gives any maximum of the density on a bond between two like atoms of a non-metal or metalloid to those atoms.", "Electrons between the atoms, as in an electride, count as an atom's unless the density has a maximum there.", "The remaining notes are on the crystal's structure and ground state.", "r²SCAN puts the magnetic metals Cr, Fe and Co too low in energy beside many of their compounds, so one that has been made can seem unstable, most of all where that element is among its competing phases.", "r²SCAN can give a metal moments that are too large, or that the real one lacks, and can choose the wrong order."], "values": {"mean_charges_e": {"Zr": 1.4, "Fe": -0.49, "Cu": -0.32}, "charges_of_unlike_sites_e": {"Zr1": 1.46, "Zr2": 1.36, "Zr3": 1.39, "Fe1": -0.33, "Fe2": -0.62, "Fe3": -0.51, "Fe4": -0.46}, "mean_basin_volumes_Å3": {"Zr": 14.1, "Fe": 14.2, "Cu": 14.9}}, "structure": {"cell": {"a": 4.937, "c": 24.204}, "sites": [["Zr", "3a", 0, 0, 0], ["Zr", "3a", 0, 0, 0.1287], ["Zr", "3a", 0, 0, 0.5104], ["Fe", "3a", 0, 0, 0.3164], ["Fe", "3a", 0, 0, 0.8159], ["Fe", "9b", 0.1663, 0.8337, 0.3988], ["Fe", "9b", 0.1672, 0.8328, 0.9004], ["Cu", "3a", 0, 0, 0.6309]], "relaxed_in": "r²SCAN", "starting_structure": "a calculated one, made by putting other elements into a structure from the Materials Project or the Crystallography Open Database and relaxing it with the learned potential PET-OMat"}, "ground_state": {"method": "r²SCAN", "program": "our DFT code", "energy_above_hull_meV_per_atom": 73, "magnetic_order": "ferrimagnetic"}, "run_times": {"this_property": ["Our DFT code, r²SCAN single point with Bader charges (12 atoms, 512 k-points, spin-polarised): 69 s on 16 vCPUs (AMD EPYC)."]}}